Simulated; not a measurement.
{"formula": "Zr2CuAg", "space_group": "Pmma", "property": "optical response and colour of a metal", "method": {"name": "r²SCAN", "program": "dft", "known_error": "In our tests on 21 metals, its reflectance near 633 nm missed the measured one by 4 percentage points in the median, but by 19 to 28 in copper, TiN and AuAl₂, and in an earlier test by 38 in VN."}, "notes": ["The spectrum is that of independent particles, without local fields or spin–orbit coupling. The free electrons' damping isn't calculated, but taken as 0.1 eV. The transitions between bands are smeared by 0.1 eV, and their lifetimes, which would smooth peaks and dips, are left out.", "A reflectance is a flat surface's at normal incidence, and the colour is that of its mirror reflection in daylight. They and ε are means over polarisations. The film is free-standing and has that mean ε, and the sunlight is AM1.5G. The sphere is far smaller than the wavelength, and a value for a range is a mean over photon energy.", "r²SCAN puts the filled d bands of Cu and Ag too high, so any transitions from them begin too low, in a true metal by some tenths of an eV.", "The lowest plasmon is taken as the first energy at which ε₁ rises through zero with an ε₂ under 2, or under 5 if that zero is sharp. The strongest peak of energy loss can lie far higher. Over 8 eV ε₁ often grazes zero, so the plasmon can be many eV wide, and another zero could have counted. Its energy hasn't been tested against measurement."], "structure": {"cell": {"a": 4.824, "b": 4.806, "c": 6.473}, "sites": [["Zr", "2e", 0.25, 0, 0.1541], ["Zr", "2f", 0.25, 0.5, 0.851], ["Cu", "2e", 0.25, 0, 0.609], ["Ag", "2f", 0.25, 0.5, 0.396]], "relaxed_in": "r²SCAN", "starting_structure": "a calculated one from the Open Quantum Materials Database"}, "values": {"unscreened_plasma_energy_of_free_electrons_eV": 4.58, "least_unscreened_plasma_energy_over_polarisations_eV": 4.25, "polarisation_of_plasmon_and_onset": "along a", "lowest_plasmon_eV": 13.67, "interband_onset_eV": null, "reflectance_percent": {"450 nm": 62, "550 nm": 56, "633 nm": 55, "650 nm": 55}, "permittivity_at_633_nm": {"ε1": 6.0, "ε2": 27}, "interband_ε2": {"0.5 eV": 8.0, "0.75 eV": 11, "1 eV": 19, "1.25 eV": 24, "1.5 eV": 27, "2 eV": 27, "3 eV": 14, "5 eV": 8.1}, "colour_CIELAB": {"L*": 80, "a*": 1, "b*": -5, "C*": 5}, "sunlight_absorbed_by_an_opaque_piece_percent": 43, "daylight_through_a_10_nm_film_percent": 16, "width_of_hyperbolic_range_eV": 0.0, "absorption_of_a_small_sphere_in_water_um2_per_um3": {"400 to 700 nm": 12, "700 to 1350 nm": 4.3}, "mean_interband_ε2_from_800_to_2500_nm": 18}, "ground_state": {"method": "r²SCAN", "program": "dft", "energy_above_hull_meV_per_atom": 54, "magnetic_order": "none"}, "notes_on_the_results": {"notes": ["The free electrons' plasma energy is 4.58 eV (4.8 along a, 4.7 along b and 4.3 along c). The plasmon is given for light polarised along a, where the crystal conducts best. That polarisation's ε₁ first rises through zero at 0.83 eV, but with an ε₂ of 20 that is too damped to count as a plasmon. The lowest zero that is sharp, or has little loss, is the plasmon at 13.67 eV.", "Up to 8 eV, the mean ε₂ of the transitions between bands has a local peak of 28 at 2.4 eV. For light polarised along a, the ε₂ of the transitions between bands is already over 1 at 0.3 eV, the lowest energy that is looked at, so no onset is given. A clear window, in which it stays under 1 just above the plasmon, is looked for only where the plasmon lies under 5 eV.", "At 633 nm, depending on the polarisation, it reflects 54% along a, 54% along b and 58% along c, a contrast of 3 points by the unrounded values.", "The absorption of a small sphere of it in water has no strong, clear peak between 0.5 and 5 eV, but rises to 65 μm² per μm³ by 5 eV. The sphere's plasmon needs ε₁ near −3.5 and a small ε₂.", "From 3.41 eV to 3.94 eV, ε₁ is negative for one polarisation and positive for another, and that is the widest of several such stretches. But to count as hyperbolic it has to be larger in size than ε₂ in both, and no such range is 0.05 eV wide. Within that stretch it comes nearest at 3.84 eV, where ε is −3.8 + 8.6i along a, −3.3 + 8.8i along b and 1.8 + 13i along c."]}, "run_times": {"this_property": ["r²SCAN single point with independent-particle optics (8 atoms, 392 k-points, 196-point k-mesh for the optics, 129 bands, k·p interpolation between the k-points): 2.0 min on 4 vCPUs (Intel Xeon)."]}}